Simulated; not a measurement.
{"formula": "Mg30NiMnO32", "space_group": "P4/mmm", "property": "magnetic ground state among collinear orders", "method": {"name": "r²SCAN+U (U = 2.4 eV on Ni and 1.7 eV on Mn)", "program": "dft", "known_error": "On oxides and halides with a U in our tests, it told rightly whether a magnet has a net moment or is an antiferromagnet in 158 of 184, missed measured ordered moments by 0.3 μB on average, and gave an order to 10 of 11 that really have none. Its competing phases and elements may have used any of our builds. Put on one zero, their energies agreed within 0.13 meV per atom in nine of ten, but about one magnetic run in fifty ended in another state."}, "notes": ["The moments are spins alone, and a site's is that within a sphere whose radius is about 0.4 of its atom's shortest bond.", "A label such as O6 counts that element's sites, in the structure's order.", "In our tests on oxides, the gap in r²SCAN with a U missed measured ones by 0.5 eV on average, and was about as often too wide as too narrow."], "caution": "Some of these results are doubtful; see the notes after them.", "structure": {"cell": {"a": 8.424, "c": 8.425}, "sites": [["Mg", "1a", 0, 0, 0], ["Mg", "1b", 0, 0, 0.5], ["Mg", "2e", 0, 0.5, 0.5], ["Mg", "2f", 0, 0.5, 0], ["Mg", "4j", 0.2506, 0.2506, 0], ["Mg", "4k", 0.2491, 0.2491, 0.5], ["Mg", "8s", 0.25, 0, 0.2498], ["Mg", "8t", 0.2496, 0.5, 0.2485], ["Ni", "1c", 0.5, 0.5, 0], ["Mn", "1d", 0.5, 0.5, 0.5], ["O", "2g", 0, 0, 0.2498], ["O", "2h", 0.5, 0.5, 0.2454], ["O", "4i", 0, 0.5, 0.2491], ["O", "4l", 0.2499, 0, 0], ["O", "4m", 0.2492, 0, 0.5], ["O", "4n", 0.2479, 0.5, 0], ["O", "4o", 0.2438, 0.5, 0.5], ["O", "8r", 0.2504, 0.2504, 0.25]], "relaxed_in": "r²SCAN+U (U = 2.4 eV on Ni and 1.7 eV on Mn)", "starting_structure": "a calculated one from the Materials Project"}, "values": {"magnetic_order": "ferrimagnetic", "kind_of_order_is_decided_in_this_method": false, "net_moment_μB_per_formula_unit": 3.0, "magnetisation_T": 0.058, "site_moments_μB": {"Ni": -1.66, "Mn": 4.17, "O6": -0.04, "O7": 0.04}, "list_of_orders": [{"order": "the ground state's order (spins opposed in all of the Mn–Ni pairs at 4.21 Å and none of the Ni–Ni pairs at 8.43 Å)", "energy_meV_per_magnetic_atom": -41}, {"order": "spins opposed in all of the Mn–Ni pairs at 4.21 Å and half of the Ni–Ni pairs at 8.43 Å", "energy_meV_per_magnetic_atom": -41}, {"order": "spins opposed in all of the Mn–Ni pairs at 4.21 Å and all of the Ni–Ni pairs at 8.43 Å", "energy_meV_per_magnetic_atom": -41}, {"order": "parallel spins", "energy_meV_per_magnetic_atom": 0}]}, "ground_state": {"method": "r²SCAN+U", "program": "dft", "energy_above_hull_meV_per_atom": 4}, "notes_on_the_results": {"notes": ["By their coarse meshes of k-points, the list's energies can be several meV off.", "The lowest calculated mixture of competing phases rests on the fitted energy of Ni, with which that metal's compounds are usually off by 0.1 eV for each of its atoms, and seldom by over 0.3. Alloys and other metal-rich compounds of Ni are left out in r²SCAN+U, and one of them might lower the mixture.", "The magnetic order is undecided, since the lowest states are too close to rank with confidence. One of them has opposed spins and no net moment, and the values are for another. Spins are opposed in all of the Mn–Ni pairs at 4.21 Å. The pairs that O bridges at over 140° are Mn–O–Ni at 4.21 Å (180°), all opposed.", "This is the lowest state found from nine collinear starts. The list's distances and energies, per Ni or Mn atom, are from rougher runs with fewer k-points, on the structure relaxed from parallel spins. With the two compared states relaxed and with the full k-points, this state lies 42 meV per Ni or Mn atom below parallel spins. The list leaves out further states, from −21 up."]}}